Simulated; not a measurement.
{"formula": "BaSr2(AsO4)2", "space_group": "R-3m", "property": "Seebeck coefficient against doping and temperature", "of": {"carriers": "electrons"}, "method": {"name": "Boltzmann equation at a constant relaxation time, on r²SCAN's bands with spin–orbit coupling", "program": "The DFT code and BoltzTraP2 26.3.1", "known_error": "In our only tests with gaps over 1 eV in r²SCAN, on three oxides and TiCoSb, whose gaps reach 2.2 eV, it fell short of all 14 measured coefficients, typically by a third."}, "notes": ["BoltzTraP2 interpolated the bands from 89 k-points that symmetry leaves distinct, and misses further points near the edges by about 2 meV.", "Each mass is that of one parabolic band with as many electrons and the same conductivity or Seebeck coefficient.", "The values without an axis are for grains of all orientations side by side.", "While one sign of carrier conducts, the coefficient depends on how the relaxation time changes with energy, and not on its length. The second set of values has scattering in proportion to the density of states, which in doped crystals missed measurements by more, nearly always falling short, and sometimes had the wrong sign.", "The highest power factor is sought among the dopings of 10¹⁷ to 10²¹ per cm³ that give the coefficient the carriers' own sign, and leave the Fermi level within 0.5 eV of the gap.", "Doping only moves the Fermi level in the static crystal's bands, which is crude at 10²¹ per cm³. Phonon drag and polarons are left out, and whether the crystal can be so doped or so heated isn't calculated.", "The remaining notes are on the crystal's structure and ground state.", "The gap in r²SCAN is typically 20 to 30% too narrow, by our tests."], "caution": "Some of these results are doubtful; see the notes after them.", "values": {"net_doping_per_cm3": [1e+18, 1e+19, 1e+20, 1e+21], "seebeck_coefficient_microvolt_per_K": {"300 K": [-383, -194, -59, null], "600 K": [-474, -279, -111, null], "900 K": [-528, -331, -151, null]}, "seebeck_coefficient_with_scattering_by_density_of_states_microvolt_per_K": {"300 K": [-333, -152, -36, null], "600 K": [-423, -231, -73, null], "900 K": [-475, -280, -105, null]}, "seebeck_coefficient_by_axis_microvolt_per_K": {"a": {"300 K": [-383, -194, -59, null], "600 K": [-474, -279, -110, null], "900 K": [-528, -331, -151, null]}, "c": {"300 K": [-383, -195, -60, null], "600 K": [-474, -279, -111, null], "900 K": [-528, -331, -151, null]}}, "conductivity_over_relaxation_time_1e18_per_ohm_m_s": {"300 K": [0.065, 0.64, 6.0, null], "600 K": [0.063, 0.62, 5.9, null], "900 K": [0.06, 0.6, 5.7, null]}, "conductivity_over_relaxation_time_by_axis_1e18_per_ohm_m_s": {"a": {"300 K": [0.063, 0.63, 5.9, null], "600 K": [0.061, 0.6, 5.7, null], "900 K": [0.058, 0.58, 5.6, null]}, "c": {"300 K": [0.068, 0.68, 6.4, null], "600 K": [0.066, 0.66, 6.2, null], "900 K": [0.064, 0.63, 6.1, null]}}, "fermi_level_above_the_conduction_band_bottom_eV": {"300 K": [-0.05, 0.02, 0.17, null], "600 K": [-0.15, -0.03, 0.16, null], "900 K": [-0.28, -0.1, 0.14, null]}, "conductivity_mass_in_electron_masses": {"300 K": [0.43, 0.44, 0.47, null], "600 K": [0.45, 0.45, 0.48, null], "900 K": [0.47, 0.47, 0.49, null]}, "seebeck_mass_in_electron_masses": {"300 K": [0.42, 0.43, 0.43, null], "600 K": [0.43, 0.43, 0.44, null], "900 K": [0.43, 0.44, 0.44, null]}, "highest_power_factor_over_relaxation_time_1e10_W_per_m_K2_s": {"300 K": 2.7, "600 K": 7.4, "900 K": 13}, "doping_at_that_power_factor_per_cm3": {"300 K": 3e+19, "600 K": 7e+19, "900 K": 1e+20}, "seebeck_coefficient_at_that_power_factor_microvolt_per_K": {"300 K": -130, "600 K": -134, "900 K": -138}, "gap_of_these_bands_eV": 4.97}, "structure": {"cell": {"a": 5.638, "c": 20.449}, "sites": [["Ba", "3a", 0, 0, 0], ["Sr", "6c", 0, 0, 0.2048], ["As", "6c", 0, 0, 0.4092], ["O", "6c", 0, 0, 0.3265], ["O", "18h", 0.1629, 0.8371, 0.5625]], "relaxed_in": "r²SCAN", "starting_structure": "a calculated one, made by putting other elements into a structure from the Materials Project or the Crystallography Open Database and relaxing it with the learned potential PET-OMat"}, "ground_state": {"method": "r²SCAN", "program": "dft", "energy_above_hull_meV_per_atom": 10, "magnetic_order": "none"}, "notes_on_the_results": {"notes": ["The bands have a gap of 4.97 eV, against a gap of 4.98 eV without spin–orbit coupling.", "Within 0.3 eV of their bottom, the conduction bands have minima at Γ (one valley).", "A null Seebeck coefficient at one doping is where the Fermi level would lie over 0.5 eV beyond the gap, which wasn't calculated."]}, "run_times": {"this_property": ["r²SCAN+SOC single point with band energies, 3 runs (13 atoms, 4×4×4 k-mesh): from 11 s (bands at 32 k-points) to 24 s (bands at 75 k-points) on 16 vCPUs (AMD EPYC), summing to 47 s.", "BoltzTraP2, band interpolation and Boltzmann transport (13 atoms, 12 bands, 89 irreducible k-points): 7 s on 4 vCPUs (Intel Xeon).", "BoltzTraP2, band interpolation and search for valleys (13 atoms, 12 bands, 89 irreducible k-points): 3 s on 4 vCPUs (Intel Xeon).", "Together these used 13 vCPU-minutes."]}}